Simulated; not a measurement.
{"formula": "Eu2O(OH)2", "space_group": "P-3m1", "property": "magnetic ordering temperature, exchange couplings and magnons", "method": {"name": "r²SCAN+U (U = 5.4 eV on Eu) linear response, with a classical Monte Carlo", "program": "The DFT code and UppASD 6.0.2"}, "notes": ["These values belong to the calculated collinear order, which may well not be the real one, and another order would have others.", "The spins are turned slightly, with all the electrons free to relax, and the energy is mapped on E = −Σ J e·e over pairs of unit vectors, so a positive J favours parallel spins.", "The Curie–Weiss temperature is much rougher than an ordering temperature, and can have the wrong sign where couplings compete.", "A coupling's neighbours are the number of such pairs that an atom of its first site has, on average.", "The remaining notes are on the crystal's structure and ground state.", "r²SCAN can make the volume of a compound of divalent Eu 5% too small.", "Going by its formulas, the lowest mixture of competing phases holds more trivalent Eu than the crystal does. r²SCAN binds that ion too weakly, and so puts the crystal too low against that mixture, by up to about 130 meV per atom."], "caution": "The crystal's structure or ground state is in some doubt; see the notes after the results.", "structure": {"cell": {"a": 3.652, "c": 8.146}, "sites": [["Eu", "2d", "1/3", "2/3", 0.1744], ["O", "1a", 0, 0, 0], ["O", "2d", "1/3", "2/3", 0.6676], ["H", "2d", "1/3", "2/3", 0.5492]], "relaxed_in": "r²SCAN+rVV10", "starting_structure": "a calculated one, made by putting other elements into a structure from the Materials Project or the Crystallography Open Database and relaxing it with the learned potential PET-OMat"}, "values": {"curie_temperature_K": 58, "mean_field_temperature_K": 87, "curie_weiss_temperature_K": 87, "model_keeps_the_order": true, "magnon_bandwidth_meV": 8.4, "spin_wave_stiffness_meV_Å2": 8.7, "exchange_stiffness_pJ_per_m": 0.52, "mean_spins_with_what_they_induce_μB": {"Eu": 7.0}, "chief_couplings": [{"pair": "Eu–Eu", "distance_Å": 3.54, "neighbours": 3, "J_meV": 3.34}, {"pair": "Eu–Eu", "distance_Å": 3.65, "neighbours": 6, "J_meV": 1.85}, {"pair": "Eu–Eu", "distance_Å": 5.08, "neighbours": 3, "J_meV": 0.38}, {"pair": "Eu–Eu", "distance_Å": 5.71, "neighbours": 3, "J_meV": 0.08}]}, "ground_state": {"method": "r²SCAN+rVV10", "program": "dft", "energy_above_hull_meV_per_atom": 98, "magnetic_order": "ferromagnetic", "kind_of_order_is_decided_in_this_method": false}, "notes_on_the_results": {"notes": ["Europium's couplings are weak, so they can be sensitive to the PAW data, to the U, and to the orbitals on which that acts, which here are orthogonalised pseudo-atomic ones.", "In this calculation it is an insulator.", "All of one atom's couplings add up to: Eu +22.6 meV. The model fades them out between 7 and 14 Å, and each sum is of the faded ones, though the chief couplings are given whole.", "In the model this order is stable against every small turn, so no spiral, canting or other order lies lower.", "The magnons are from linear spin-wave theory without anisotropy. Their stiffness is the geometric mean of three principal values that run from 2.8 to 15 meV Å².", "The response is on a k-mesh of 243 points, with a smearing of 0.05 eV.", "The remaining notes are on the crystal's structure and ground state.", "The crystal's relaxation moved far from the starting structure.", "The magnetic order is undecided, since the lowest states are too close to rank with confidence.", "r²SCAN puts europium's filled 4f states too high, which often closes a gap, and then makes its magnetic order unreliable. In that functional the crystal's electrons nearly fill whole bands, so the real one may well be a semiconductor.", "r²SCAN+rVV10 can choose the wrong magnetic order in a metal."]}, "run_times": {"this_property": ["r²SCAN+U single point (7 atoms, 243 k-points, spin-polarised, light settings): 14 s on 4 vCPUs (Intel Xeon).", "r²SCAN+U single point with exchange couplings (7 atoms, 243 k-points, spin-polarised): 7.2 min on 4 vCPUs (Intel Xeon).", "UppASD, classical Heisenberg Monte Carlo temperature scan with the model's ground state and spin waves (2 spins and 248 couplings per cell, supercells of some thousands of spins): 2.2 min on 2 vCPUs (Intel Xeon).", "Together these used 34 vCPU-minutes."]}}